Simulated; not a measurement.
{"formula": "Fr3MgH5", "space_group": "I4/mcm", "property": "electric field gradients and quadrupole couplings", "method": {"name": "r²SCAN+rVV10", "program": "dft", "known_error": "In our tests on 74 crystals, 83 quadrupole couplings of various elements lay typically 10% from the measured ones, and within 25% four times in five, though small ones can be far off."}, "notes": ["The gradients are for atoms at rest. Vzz is the tensor's principal value of largest size. A coupling is the size of eQVzz/h, for the isotope's tabulated quadrupole moment Q (Stone, IAEA, INDC(NDS)-0833, 2021). A site's number counts its element's sites in the structure's order.", "We haven't compared a gradient at Fr1 and Fr2 with measurement, so the known error doesn't cover it.", "Our tests had no ²H.", "The values leave out spin–orbit coupling.", "The remaining notes are on the crystal's structure and ground state.", "Nearly all the compounds of Fr from which the hull is built are copies of like elements' compounds, so a missing competing phase is likelier than usual.", "The gap in r²SCAN+rVV10 is typically 20 to 30% too narrow, by our tests."], "values": {"sites": {"Fr1": {"Vzz_1e21_V_per_m2": -6.91, "asymmetry": 0.0}, "Fr2": {"Vzz_1e21_V_per_m2": -14.5, "asymmetry": 0.18}, "Mg": {"Vzz_1e21_V_per_m2": -0.29, "asymmetry": 0.0, "Vzz_axis": "along c", "isotope": "25Mg", "quadrupole_coupling_size_MHz": 1.42, "highest_NQR_line_MHz": 0.425}, "H1": {"Vzz_1e21_V_per_m2": -0.024, "asymmetry": 0.0, "isotope": "2H", "quadrupole_coupling_size_MHz": 0.0017, "highest_NQR_line_MHz": 0.0013}, "H2": {"Vzz_1e21_V_per_m2": 0.46, "asymmetry": 0.03, "isotope": "2H", "quadrupole_coupling_size_MHz": 0.032, "highest_NQR_line_MHz": 0.024}}}, "structure": {"cell": {"a": 8.373, "c": 12.809}, "sites": [["Fr", "4a", 0, 0, 0.25], ["Fr", "8h", 0.1796, 0.6796, 0], ["Mg", "4b", 0, 0.5, 0.25], ["H", "4c", 0, 0, 0], ["H", "16l", 0.1259, 0.6259, 0.3357]], "relaxed_in": "r²SCAN+rVV10", "starting_structure": "a guess, made by putting other elements into another crystal's structure, with its cell estimated from like compounds, by learned potentials and a fit to DFT's volumes"}, "ground_state": {"method": "r²SCAN+rVV10", "program": "dft", "energy_above_hull_meV_per_atom": 0, "magnetic_order": "none"}, "run_times": {"this_property": ["r²SCAN+rVV10 single point with electric field gradients (18 atoms, 5×5×5 k-mesh): 23 s on 16 vCPUs (Intel Xeon)."]}}